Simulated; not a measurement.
{"formula": "Zn4Se3S", "space_group": "P-43m", "property": "barrier to an ion's migration", "of": {"ion": "Zn", "charge": 2, "mechanism": "interstitial", "path": "the easiest"}, "method": {"name": "HSE06 in a supercell, on paths from nudged elastic bands in the learned potential PET-MAD", "program": "The DFT code, with UPET 0.3.1 and ASE 3.30 for the paths", "known_error": "In our tests on 21 barriers of charged defects in insulators, nearly all of them vacancies, HSE06 missed the measured one by 0.16 eV on average and was too low in 17, where r²SCAN missed by 0.13 eV."}, "notes": ["The barrier is the least energy, above the lowest form of one isolated interstitial, at which the hops that were found join into an endless path. The energy to make the interstitial, its binding to other defects, and zero-point motion are left out.", "The supercell has 64 atoms and repeats every 11.2 Å, with the crystal's lattice held. The interstitial is made by adding Zn²⁺, against a uniform background charge, so no polaron goes with it. The lattice is r²SCAN's, and HSE06's own could give another barrier. The potential has no notion of charge, so its own energies may be those of another charge.", "The potential's own values and the hops' lengths come from structures that the learned potential PET-MAD relaxed and DFT didn't. The potential was trained on r²SCAN, and has no notion of charge.", "HSE06 samples the supercell's whole zone with one special k-point.", "Within one search, any second potential only recalculates the energies, with no atom moved, and its figures aren't given here.", "The search follows a limited number of forms and hops, and can miss a lower path.", "Fixed settings of the search for hops, unless a run says otherwise: BFGS relaxes the defect's forms to 0.015 eV/Å or for 150 steps, whichever comes first. A band starts with 5 to 9 images between its ends, and has springs of 1 eV/Å² and the improved tangent. FIRE moves it to 0.3 eV/Å or for 25 steps, and then, with its top image climbing and looser limits for the others, to 0.04 eV/Å or for 80 steps. A band that passes a resting place is split there. A top image that hasn't settled is then moved on its own, by BFGS. A hop is given up if its ends relax to other places, if over 0.12 eV/Å is left on its top image, or if an atom jumps over 2.2 Å between images. In a larger cell BFGS relaxes each form and saddle to 0.01 eV/Å or for 110 steps, with a saddle kept from moving along its band. Any band still running 120 minutes into the search is stopped, and so is any relaxation at 180 minutes.", "Fixed settings of DFT's correction of a hop: it takes up to 10 quasi-Newton steps, which start from the potential's force constants and move no atom over 0.2 Å. They end once the next is predicted to change the energy by under 0.02 eV, or 0.06 after the last that is allowed, and that change is added. A saddle whose first forces reach 0.15 eV/Å (rms) is also tested by a step off it, if any step is left. HSE06 takes its own such steps after the semilocal functional's, from that one's geometry and force constants wherever it has settled the cell.", "The remaining notes are on the crystal's structure and ground state.", "The gap in r²SCAN is typically 20 to 30% too narrow, by our tests."], "caution": "Some of these results are doubtful; see the notes after them.", "values": {"barrier_eV": 0.71, "path_crosses_the_crystal": "in all three directions", "hops_calculated_in_DFT": [{"between": "form A and form C", "length_Å": 2.4, "direction": "along ⟨111⟩", "saddle_above_the_lowest_form_eV": 0.71}, {"between": "form B and form C", "atoms_move_by_Å": [2.47, 2.38], "saddle_above_the_lowest_form_eV": 0.75}], "energy_above_the_lowest_form_eV": {"form A": 0.0, "form B": 0.18, "form C": 0.7}, "neighbours_of_the_moving_ion": {"at_the_limiting_saddle": "1 S at 2.43 Å and 4 Se at 2.58 to 2.97 Å", "nearest_other_atom_there": "Zn at 2.58 Å", "nearest_S_there_had_they_not_moved": "2.50 Å"}, "by_the_learned_potential_alone": {"barrier_without_size_correction_eV": null, "energies_along_the_limiting_hop_without_size_correction_eV": [0.0, 0.15, 0.4, 0.57, 0.62, 0.56, 0.5], "limiting_hop_bows_by_Å": 0.0}}, "structure": {"cell": {"a": 5.597}, "sites": [["Zn", "4e", 0.2436, 0.2436, 0.2436], ["Se", "3c", 0, 0.5, 0.5], ["S", "1a", 0, 0, 0]], "relaxed_in": "r²SCAN", "starting_structure": "an ordered model of a disordered alloy, made by putting other elements into a structure from the Materials Project or the Crystallography Open Database and relaxing it with the learned potential PET-OMat"}, "ground_state": {"method": "r²SCAN", "program": "dft", "energy_above_hull_meV_per_atom": 7, "magnetic_order": "none"}, "notes_on_the_results": {"notes": ["As the potential relaxes it in this supercell, without DFT, the interstitial can rest in several forms. Form A is at (0.25, 0.25, 0.75), with 1 S at 2.38 Å and 3 Se at 2.45 Å. Form B, which is 0.21 eV higher, is at (0.50, 0.50, 0.50), with 6 Se at 2.79 Å and 4 Zn at 2.66 Å. Form C, which is 0.50 eV higher, is at (0.00, 0.00, 0.50), with 2 S at 2.77 to 2.86 Å, 4 Se at 2.81 Å and 4 Zn at 2.57 Å.", "For the interstitial, DFT's energy is that of a structure which the potential relaxed and DFT didn't, since DFT's forces on it were already small.", "The barrier isn't corrected for the strain between the defect and its periodic copies, which is often worth 0.1 eV. The potential's correction, from a cell of 256 atoms (19.4 Å), wasn't applied, since its energies, on structures that it relaxed and DFT didn't, shift there against each other by up to 0.23 eV, which is more than strain would explain, so the cell's size may matter more than usual.", "For comparison, r²SCAN by the DFT code puts the limiting saddle 0.68 eV above the same form of the interstitial, in the same supercell, where HSE06 has 0.71. The semilocal functional's forces were already small for the interstitial, which it left as the potential had relaxed it.", "On the interstitial as the potential had relaxed it, HSE06 found forces of 0.06 eV/Å (rms), so small that the gain from relaxing was only estimated. On the saddle as r²SCAN had relaxed it, HSE06 found forces of 0.04 eV/Å (rms), so small that the gain from relaxing was only estimated.", "The potential's own barrier has no value, since the interstitial's forms shift against each other by 0.23 eV between supercells of 64 and 256 atoms. Taken as they stand, its energies give 0.62 eV in this supercell."]}, "run_times": {"this_property": ["HSE06 single point, 7 runs: from 9 s (8 atoms, 32 k-points) to 99 s (65 atoms, 1 k-point, charged cell) on 16 vCPUs (AMD EPYC), summing to 9.1 min.", "r²SCAN single point, 12 runs: from 4 s (8 atoms, 32 k-points) to 31 s (65 atoms, 1 k-point, charged cell) on 4 vCPUs (AMD EPYC), summing to 5.1 min.", "The learned potential PET-MAD, relaxations and nudged elastic bands for an interstitial's hops (65 atoms, at least 4 paths, minima and saddles relaxed again with 257 atoms): 2.2 min on 16 vCPUs (AMD EPYC).", "The learned potential PET-MAD, finite-difference Hessian to precondition DFT's steps, 5 runs (65 atoms): 43 to 54 s each on 4 vCPUs (AMD EPYC), summing to 4.2 min.", "Together these used 3.6 vCPU-hours."]}}